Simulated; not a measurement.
{"formula": "ScInTe2", "space_group": "R-3m", "property": "relaxed structure and formation energy", "method": {"name": "r²SCAN+rVV10", "program": "dft", "known_error": "On compounds with a large volume per atom in our tests, it missed measured formation enthalpies by 0.06 eV per atom and volumes by 1.7% on average. Its competing phases and elements may have used any of our builds. Put on one zero, their energies agreed within 0.13 meV per atom in nine of ten, but about one magnetic run in fifty ended in another state."}, "notes": ["A learned potential took the relaxation's first steps, and DFT finished it. No distortion of lower symmetry was looked for, except any that an order of spins or orbitals brings, so the crystal may be unstable against one.", "The values with spin–orbit coupling rest on a further run, with no atom moved. All the others leave it out.", "The hull is built from a list of measured and predicted phases of these elements, in the same method. Most of those were relaxed by a learned potential and then loosely by DFT, which in a few left the potential's cell as it was.", "In our tests the cohesive energies of 22 transition metals missed by 0.4 eV per atom on average, and a compound carries its elements' errors in proportion.", "The states at the Fermi level are averaged over about 0.1 eV.", "The formation energy is relative to hcp Sc (ferromagnetic in r²SCAN+rVV10, unlike the real metal; the moments lower that metal by about 40 meV per Sc atom), fcc In and trigonal Te.", "Our list of phases has no other structure of this formula, so none was compared."], "values": {"formation_energy_eV_per_atom": -0.99, "energy_above_hull_meV_per_atom": 21, "cohesive_energy_eV_per_atom": 3.96, "band_gap_eV": 0.0, "states_at_fermi_level_per_eV_per_atom": 0.13, "unenhanced_sommerfeld_coefficient_mJ_per_K2_per_mol_of_atoms": 0.3, "density_g_per_cm3": 5.72, "volume_Å3_per_atom": 30.11, "magnetic_order": "none", "formation_energy_with_spin_orbit_eV_per_atom": -0.98, "band_gap_with_spin_orbit_eV": 0.0, "states_at_fermi_level_with_spin_orbit_per_eV_per_atom": 0.14, "dimensions_of_bonding": 3, "is_polar": false, "nearest_neighbours_Å": {"Sc–Te": 2.94, "In–Te": 3.32}, "neighbours": {"Sc": "6 Te at 2.94 Å [ScTe₆ octahedron]", "In": "6 Te at 3.32 Å [InTe₆ octahedron, angles 78 to 102°]", "Te": "3 Sc at 2.94 Å and 3 In at 3.32 Å"}, "lowest_mixture_of_other_formulas": [{"formula": "Sc2Te3", "space_group": "Fddd", "share_of_atoms": 0.625, "formation_energy_eV_per_atom": -1.442, "structure_is_from": "the Materials Project"}, {"formula": "In4Te3", "space_group": "Pnnm", "share_of_atoms": 0.292, "formation_energy_eV_per_atom": -0.377, "structure_is_from": "the Materials Project"}, {"formula": "In", "share_of_atoms": 0.083}], "energy_above_that_mixture_meV_per_atom": 21}, "structure": {"cell": {"a": 4.198, "c": 23.67}, "sites": [["Sc", "3a", 0, 0, 0], ["In", "3b", 0, 0, 0.5], ["Te", "6c", 0, 0, 0.2627]], "relaxed_in": "r²SCAN+rVV10", "before_relaxation": {"source": "a calculated one, made by putting other elements into a structure from the Materials Project or the Crystallography Open Database and relaxing it with the learned potential PET-OMat", "space_group": "R-3m", "cell": {"a": 4.239, "c": 24.036}, "sites": [["Sc", "3a", 0, 0, 0], ["In", "3b", 0, 0, 0.5], ["Te", "6c", 0, 0, 0.2637]]}}, "notes_on_the_results": {"notes": ["Through its 6 Te, Sc shares edges with 6 Sc and 6 In, and corners with 6 In. Through its 6 Te, In shares edges with 6 Sc and 6 In, and corners with 6 Sc.", "The relaxed crystal is itself among the listed phases, one built by analogy with a form of TlScTe₂.", "No lower state came from starting with parallel spins.", "It has no gap, as the valence and conduction bands overlap, by at least 0.50 eV.", "With spin–orbit coupling it has no gap, as the valence and conduction bands overlap by at least 0.50 eV. Without it there is none, as they overlap by at least 0.50 eV. The two overlaps come from different k-points, so a change in them needn't all be the coupling's."]}, "run_times": {"relaxation_and_ground_state": ["r²SCAN+rVV10 single point, 3 runs (4 atoms): from 5 s (81 k-points, spin-polarised) to 8 s (338 k-points, light settings) on 4 vCPUs, summing to 19 s.", "r²SCAN+rVV10 single point (4 atoms, 338 k-points, spin-polarised, light settings): 3 s on one H100 GPU.", "r²SCAN+rVV10 relaxation (4 atoms, 392 k-points, 5 steps): 15 s on 4 vCPUs (Intel Xeon Platinum 8488C).", "r²SCAN+rVV10 relaxation (4 atoms, 2,048 k-points, 5 steps): 10 s on 16 vCPUs (AMD EPYC).", "r²SCAN+rVV10 single point with band energies, 3 runs (4 atoms, 400 k-points): from 6 s (bands at 8 k-points) to 20 s (bands at 663 k-points) on 4 vCPUs, summing to 35 s.", "r²SCAN+rVV10 single point with density of states (4 atoms, 1,323 k-points): 8 s on 4 vCPUs (AMD EPYC 9R45).", "r²SCAN+rVV10+SOC single point with density of states (4 atoms, 1,323 k-points): 8 s on 16 vCPUs (AMD EPYC).", "r²SCAN+rVV10+SOC single point with band energies (4 atoms, 1,323 k-points, bands at 9 k-points): 7 s on 16 vCPUs (AMD EPYC).", "Together these used 12 vCPU-minutes and 3 s of an H100."]}}